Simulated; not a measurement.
{"formula": "Bi2Mg4O9", "space_group": "P-3c1", "property": "point defect", "of": {"defect": "Li on Mg's site", "site": ["Mg", "4d", "1/3", "2/3", 0.3124]}, "method": {"name": "r²SCAN supercell at one k-point, searched from several starting structures in PBEsol, corrected for its size, and set against HSE06's band edges", "program": "VASP 6.6.1, with our DFT code for the band edges and the permittivity, and pydefect 0.10.1 for the correction", "known_error": "Twenty-four acceptors' levels were 0.26 eV from measured ones on average, and mostly too deep, and localised holes were up to 0.8 eV too deep; formation energies were 0.5 eV off for Schottky and Frenkel pairs, nearly all in halides, and a like calculation of neutral oxygen vacancies was 0.8 eV off."}, "notes": ["Only the nearest neighbours are listed, so longer bonds may be left out. In such a compound of Bi, HSE06's gap may be too wide as well as too narrow, and the levels' depths err with it. The edges' error also passes into the formation energies of charged states, and of those with a shallow or localised carrier.", "The remaining notes are on the crystal's structure and ground state.", "The gap in r²SCAN is typically 20 to 30% too narrow, by our tests."], "caution": "Some of these results are doubtful; see the notes after them.", "values": {"host_band_gap_eV": 2.85, "stable_charges": null, "transition_levels": [{"charges": "+2/+1", "above_valence_band_eV": null, "below_conduction_band_eV": null}, {"charges": "+1/0", "above_valence_band_eV": null, "below_conduction_band_eV": null}, {"charges": "0/-1", "above_valence_band_eV": 1.09, "below_conduction_band_eV": 1.76, "kind": "hole localised at the defect"}], "formation_energy_with_fermi_level_at_valence_band_top_eV": {"+2": 0.43, "+1": null, "0": 1.7, "-1": 2.79}, "formation_energy_with_fermi_level_in_mid_gap_eV": 1.36, "growth_for_these_energies": {"chemical_potentials_from_elements_at_0_K_eV": {"Li": -3.3, "Mg": -5.83}, "in_equilibrium_with": ["solid MgO from the Materials Project", "solid Bi₄O₇ from the Materials Project", "solid Li₃BiMg₂O₆ from OQMD"]}, "unpaired_electrons": {"+2": 1, "+1": 0, "0": 1, "-1": 0}, "capture_of_a_carrier": {"charge_before": 0, "captures": "electron", "zero_phonon_line_eV": 1.76, "relaxation_energy_eV": 0.86, "mean_phonon_energy_meV": 52, "huang_rhys_factor": 16.5, "classical_barrier_to_nonradiative_capture_eV": 0.24, "emission_peak_if_radiative_eV": 0.9, "emission_width_at_300_K_eV": 0.57}}, "structure": {"cell": {"a": 5.287, "c": 14.23}, "sites": [["Bi", "4c", 0, 0, 0.1406], ["Mg", "4d", "1/3", "2/3", 0.0166], ["Mg", "4d", "1/3", "2/3", 0.3124], ["O", "6f", 0.2966, 0, 0.25], ["O", "12g", 0.0298, 0.3704, 0.9163]], "relaxed_in": "r²SCAN", "starting_structure": "a calculated one from the Alexandria database"}, "ground_state": {"method": "r²SCAN", "program": "our DFT code", "energy_above_hull_meV_per_atom": 0, "magnetic_order": "none"}, "notes_on_the_results": {"notes": ["Charges from +3 to −1 were calculated, in a supercell of 120 atoms whose images lie 10.6 Å apart. There, at one mean-value k-point, away from Γ, VASP relaxed 17 defect structures with PBEsol, and then, with r²SCAN, the best at each charge that the defect held. A relaxation stops, often at its first step in the second functional, once it is predicted to gain under 4 meV more in the first or 8 meV in the second, and that gain is counted. One that runs out of steps may have up to 50 meV left. The size correction (after Kumagai and Oba) uses a static permittivity of 9.8 to 13.7 by axis. Of two sites it is on the one that is lowest at a charge of −1, by 0.27 eV in PBEsol. Its other charges were started only there, and on another site its levels may differ.", "Aligned by the mean electrostatic potential, HSE06's valence-band top lies 0.82 eV below r²SCAN's, and its conduction-band bottom 0.22 eV above r²SCAN's, whose gap is 1.81 eV with the supercell's settings. These values leave out spin–orbit coupling, which widens the ground state's gap by 0.04 eV. Unless it is said below, a deep level stays put while those edges move, so its depth changes by that edge's shift.", "The charges' crossing (+2/−1) lies 0.78 eV above the valence-band top. At the level (0/−1) the hole is localised on a single O (one with 1 Bi, 1 Li and 2 Mg neighbours). Its energy is taken from the orbital that it empties, in the distorted cell with that orbital filled, since r²SCAN would spread it out, and moves with the valence-band top from r²SCAN to HSE06.", "At a charge of −1, it has 6 O at 2.07 to 2.28 Å, where Mg had 6 O at 2.07 to 2.17 Å. At a charge of +2, with one unpaired electron and 83% of the atoms' spin on three O and one Bi, it has 4 O at 1.92 to 2.16 Å, where Mg had 6 O at 2.07 to 2.17 Å (of which 2 O are now 3.26 to 3.45 Å away), and lies 1.5 Å off the site, and one O atom has moved 1.9 Å towards the defect's site, and two O have formed a bond of 1.45 Å. At a charge of 0 the defect has the localised hole. 64% of its orbital is on one O, with 23% on another O nearby. The first O's 2 bonds to Mg, of 2.01 to 2.07 Å, lengthen by between 0.00 and 0.04 Å, its bond to Bi, of 2.04 Å, lengthens by 0.08 Å, and its bond to Li, of 2.28 Å, lengthens by 0.50 Å. The O moves 0.34 Å relative to those neighbours.", "At a charge of +1 it or the atoms near it can rearrange, but the best such structure that was found misses being stable by 0.73 eV where it comes nearest: it has 4 O at 1.87 to 2.07 Å, where Mg had 6 O at 2.07 to 2.17 Å (of which 2 O are now 2.34 to 2.83 Å away), and lies 0.5 Å off the site, and one O atom has moved 1.8 Å off its site, and two O have formed a bond of 1.43 Å.", "By these energies the crystal can't form from O₂ at 1000 K and 1 bar (−1.10 eV for O), so the growth that needs the least of that gas is taken, whether or not it is the best.", "At a charge of 0 the defect can capture an electron from the conduction-band bottom, which frees 1.76 eV. The atoms then move, by 2.6 amu^½ Å in mass-weighted distance, and give 0.86 eV to phonons, so the emission peaks at 0.90 eV. Of that relaxation, 0.18 eV is the correction for the cell's size, mostly for the ions' polarisation beyond it. The motion and its forces are only those within the cell. By the forces that set off that motion, the phonons' mean energy is 52 meV, and so the Huang–Rhys factor is 17. That makes the band 0.50 eV wide at half its height in the cold, and 0.57 eV at 300 K. The two states' parabolas cross 0.24 eV up, which is the classical barrier to capture without light. Any error in HSE06's gap passes into these energies. Stiff modes rule the phonons' mean energy, so the Huang–Rhys factor is a lower bound. In our tests in GaN, this method's emission peaks were 0.15 to 0.9 eV too low.", "These further numbers aren't settled. A state at a charge of +3 isn't counted, since this method can't put a further, loosely held hole on the same footing as the trapped first one. If it is counted, then by r²SCAN's own states, at +3, +2, +1, 0 and −1, without the trapped one, (+3/+2) lies 0.18 eV above the valence-band top.", "The closed shell at a charge of +1 came out unstable beside a stable open one, from whose structure it wasn't started. So a lower form or spin of it may have been missed, and its energy and levels aren't settled. By this method a hole also traps itself in the perfect crystal, by 0.44 eV, so no more than the rest of its depth binds it to the defect.", "These numbers aren't settled, and are only for information. The charges that came out stable are +2, 0 and −1. With the Fermi level at the valence-band top, the formation energy came out at 1.80 eV at a charge of +1. Counted from the valence-band top, the runs put the level (+2/0) at 0.63 eV.", "With the Fermi level less than 0.06 eV below the conduction-band bottom its energy is below zero, so it would form until it had pushed the Fermi level back."]}, "run_times": {"this_property": ["Our DFT code, HSE06 single point with band energies (30 atoms, 36 k-points, bands at 1 k-point): 78 s on 16 vCPUs (AMD EPYC).", "Our DFT code, r²SCAN single point with band energies (30 atoms, 72 k-points, bands at 4 k-points): 20 s on 4 vCPUs (AMD EPYC).", "Our DFT code, r²SCAN DFPT Γ-point phonons, permittivity and Born charges with their ground state (30 atoms, 50 k-points, further k-points of its own for the field's response): 2.0 min on 16 vCPUs (AMD EPYC).", "pydefect, finite-size charge corrections, 26 runs: 2 to 5 s each on 4 vCPUs, summing to 72 s.", "Its runs, timed or not, include those on the perfect crystal, and any on an element, but not those behind its hull of competing phases."]}}